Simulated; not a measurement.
{"formula": "NbCoP", "space_group": "Pnma", "property": "vacancy", "of": {"defect": "Co vacancy", "charge": 0}, "method": {"name": "r²SCAN supercell, relaxed in a fixed cell", "program": "dft", "known_error": "In 25 pure metals the vacancy's energy was 0.3 eV from the measured one on average and up to 1.1 eV off; no alloy or metallic compound was checked, and of magnetic compounds only two oxides, whose O vacancies were 0.3 and 0.9 eV too high."}, "notes": ["It is in a ferromagnetic supercell of 48 atoms that repeats every 9.3 Å.", "In the compound the chemical potential of Co is at most its element's, and wherever it is lower, the vacancy costs less by as much.", "The remaining notes are on the crystal's structure and ground state.", "r²SCAN can give a metal moments that are too large, or that the real one lacks, and can choose the wrong order."], "values": {"formation_energy_with_its_atom_put_in_its_element_eV": 0.87, "the_same_with_no_atom_moved_eV": 1.08, "element_as": "ferromagnetic fcc Co (space group Fm-3m, lower in r²SCAN than its usual form)", "change_of_net_moment_muB": -2.4}, "structure": {"cell": {"a": 6.11, "b": 3.578, "c": 6.951}, "sites": [["Nb", "4c", 0.0218, 0.25, 0.1724], ["Co", "4c", 0.1436, 0.25, 0.5644], ["P", "4c", 0.2803, 0.25, 0.881]], "relaxed_in": "r²SCAN", "starting_structure": "a calculated one from the Materials Project"}, "ground_state": {"method": "r²SCAN", "program": "dft", "energy_above_hull_meV_per_atom": 0, "magnetic_order": "ferromagnetic"}, "notes_on_the_results": {"notes": ["Relaxing moves the nearest atoms: 4 P by between 0.08 Å inwards and 0.02 Å outwards; 2 Co by 0.04 Å outwards.", "A learned potential (PET-OMat) gave DFT its first guess, and found no other low minimum by pushing the atoms around this vacancy."]}, "run_times": {"this_property": ["The learned potential PET-OMat, relaxations of a supercell with a vacancy (47 atoms, 1 defect position): 20 s on 16 vCPUs (Intel Xeon).", "r²SCAN relaxation in a fixed cell, 2 runs (3×3×3 k-mesh, spin-polarised): 67 s (48 atoms, 4 steps) and 74 s (47 atoms, 5 steps) on 16 vCPUs (AMD EPYC).", "r²SCAN single point, 3 runs (spin-polarised): from 24 s (12 atoms, 1,024 k-points) to 6.1 min (47 atoms, 256 k-points) on 16 vCPUs (AMD EPYC), summing to 7.4 min.", "r²SCAN single point (12 atoms, 108 k-points, spin-polarised): 16 s on 4 vCPUs (AMD EPYC).", "Together these used 2.7 vCPU-hours.", "Its runs, timed or not, include those on the perfect crystal, but not any shared ones behind its element's energy."]}}